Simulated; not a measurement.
{"material": "monolayer MoSSe (Se side down) on Pt₃Sn(111)", "family": "contacts to monolayer semiconductors", "design": {"channel": "Se-down-MoSSe", "contact": "Pt3Sn", "face": null}, "system": "monolayer MoSSe (Se side down) on Pt₃Sn(111)", "channel": "MoSSe (Se side down)", "contact": "Pt₃Sn", "contact_structure": "L1₂", "contact_face": "(111)", "method": "One unstrained sheet on a slab of the contact, relaxed in r²SCAN+rVV10 by our DFT code, with 0.1 eV of Gaussian smearing, from a structure that the learned potential PET-MAD had chosen and relaxed. The free sheet's HSE06 band edges, with spin–orbit shifts from r²SCAN in VASP, are placed by the electrostatic potential at the sheet's innermost atoms. The values are the cells' weighted mean.", "check_against_measurements": {"summary": "Against published spectra of 18 monolayers on clean conductors (such as those of Bruix et al.), hole barriers were 0.20 eV off (root mean square, and 0.64 at worst), and the change from one channel to another 0.13 eV off, while three monolayer transistors' electron barriers (Xing et al. and Liu et al.) were 0.16 to 0.63 eV under the calculated ones. The change from one contact to another is much less sure: in those spectra it was 0.23 eV off, no better than predicting no change (0.20), and in devices, mostly of thicker flakes that were calculated as one sheet, it was 0.34 eV off against 0.42, a gain that rests on one laboratory's series, with only 5 of 14 large calculated changes measured at half their size or more. One more measured contact gave no result, as its relaxation didn't settle. A later comparison, with one spectrum each of MoSSe, WSSe, PtTe₂, phosphorene, arsenene and PbI₂ (such as that of Sakano et al.), was worse: their hole barriers were 0.38 eV off (0.73 for phosphorene), and a change of channel 0.41 eV, against 0.73 for predicting none. Beyond those, only the dichalcogenides of Mo and W, PtSe₂, InSe and GaSe were compared. The other properties, the metallic compounds and most of the other contacts weren't.", "properties": {"electron barrier": {"bar": "missed, with an error of 0.23 eV in a change of contact in spectra, against 0.20 for predicting no change, though it met the bar in devices and, over all the spectra, for a change of channel", "least_change_taken_as_resolved": "0.45 eV"}, "hole barrier": {"bar": "missed, with an error of 0.23 eV in a change of contact in spectra, against 0.20 for predicting no change, though it met the bar in devices and, over all the spectra, for a change of channel", "least_change_taken_as_resolved": "0.45 eV"}}, "failed": {"a barrier's change between two contacts, against spectra": "an error in a change of 0.23 eV, against a bar of 0.40 and 0.20 for predicting no change, though it beat that against devices"}}, "limits": "This is an ideal, clean and static contact to an undoped sheet, unlike a metal that is evaporated straight onto one. The free sheet's edges are moved rigidly, which leaves out the contact's screening of the gap and the mixing of their states. Barriers read from transistors can be far lower. Only pure Fe, Co and Ni have spin, and no charge density wave is looked for, though a contact's free top layer can relax into one. The sheet can shift one thin slab's work function by up to about 0.3 eV.", "notes": ["its edges are moved with the potential at its middle, so once carriers enter a band that lies on one side, the barriers can be off by about 0.3 eV"], "definitions": "The electron barrier is the sheet's conduction edge less the Fermi level, and the hole barrier the Fermi level less its valence edge. The spacing is between the two facing planes of atoms. The work of separation parts the two without letting either relax.", "free_sheet": {"structure": "Janus 2H", "lattice_A": [3.237, 3.237], "ionisation_energy_eV": 5.588, "electron_affinity_eV": 3.641}, "values": {"electron_barrier_eV": 1.074, "hole_barrier_eV": 0.874, "work_function_of_slab_underside_eV": 5.237, "vacuum_level_change_on_adding_sheet_eV": 0.196, "rigid_work_of_separation_J_per_m2": 0.832, "spacing_between_outer_planes_A": 2.744}, "cells": [{"contact_thickness": "4 planes", "contact_strains": [-0.0113, -0.0113], "area_A2": 27.22, "weight": 0.5, "values": {"electron_barrier_eV": 1.067, "hole_barrier_eV": 0.88, "work_function_of_slab_underside_eV": 5.245, "vacuum_level_change_on_adding_sheet_eV": 0.181, "rigid_work_of_separation_J_per_m2": 0.833, "spacing_between_outer_planes_A": 2.739}, "largest_force_eV_per_A": 0.023, "structure_from_learned_potential": {"cell_A": [[0.0, 5.606, 0.0], [-4.855, -2.803, 0.0], [0.0, 0.0, 27.17]], "symbols": ["Mo", "S", "Se", "Mo", "S", "Se", "Mo", "S", "Se", "Pt", "Pt", "Pt", "Sn", "Pt", "Pt", "Pt", "Sn", "Pt", "Pt", "Pt", "Sn", "Pt", "Pt", "Pt", "Sn"], "positions_A": [[-6.472, 2.8, 18.643], [-6.462, 4.675, 20.17], [-6.52, 4.642, 16.945], [-3.236, 2.799, 18.641], [-3.249, 4.675, 20.17], [-3.19, 4.641, 16.947], [-4.855, 5.603, 18.611], [-4.855, 7.458, 20.17], [-4.854, 7.526, 16.946], [-0.01, -0.181, 14.343], [-2.269, 1.481, 14.34], [-2.578, 4.296, 14.34], [0.002, 2.8, 14.067], [-3.237, 0.0, 11.872], [-0.809, 4.204, 11.872], [-0.809, 1.402, 11.872], [-3.237, 2.803, 12.02], [-1.618, 2.803, 9.572], [-4.046, -1.402, 9.572], [-4.046, 1.402, 9.572], [-1.618, 0.0, 9.502], [0.0, 0.0, 7.275], [-2.428, 1.402, 7.275], [-2.428, -1.402, 7.275], [0.0, 2.803, 7.0]]}, "structure_after_dft": {"cell_A": [[0.0, 5.606, 0.0], [-4.855, -2.803, 0.0], [0.0, 0.0, 27.17]], "symbols": ["Mo", "S", "Se", "Mo", "S", "Se", "Mo", "S", "Se", "Pt", "Pt", "Pt", "Sn", "Pt", "Pt", "Pt", "Sn", "Pt", "Pt", "Pt", "Sn", "Pt", "Pt", "Pt", "Sn"], "positions_A": [[-6.472, 2.803, 18.718], [-6.463, 4.685, 20.213], [-6.516, 4.637, 16.992], [-3.236, 2.803, 18.69], [-3.252, 4.673, 20.213], [-3.184, 4.652, 16.992], [-4.854, 5.606, 18.666], [-4.847, 7.46, 20.213], [-4.862, 7.53, 16.992], [-0.005, -0.143, 14.299], [-2.298, 1.468, 14.299], [-2.547, 4.283, 14.299], [0.001, 2.804, 14.114], [-3.237, 0.0, 11.855], [-0.809, 4.204, 11.855], [-0.809, 1.402, 11.855], [-3.237, 2.803, 12.013], [-1.618, 2.803, 9.564], [-4.046, -1.402, 9.564], [-4.046, 1.402, 9.564], [-1.618, 0.0, 9.464], [0.0, 0.0, 7.247], [-2.428, 1.402, 7.247], [-2.428, -1.402, 7.247], [0.0, 2.803, 7.015]]}}, {"contact_thickness": "5 planes", "contact_strains": [-0.0113, -0.0113], "area_A2": 27.22, "weight": 0.5, "values": {"electron_barrier_eV": 1.08, "hole_barrier_eV": 0.867, "work_function_of_slab_underside_eV": 5.229, "vacuum_level_change_on_adding_sheet_eV": 0.212, "rigid_work_of_separation_J_per_m2": 0.832, "spacing_between_outer_planes_A": 2.749}, "largest_force_eV_per_A": 0.034, "structure_from_learned_potential": {"cell_A": [[0.0, 5.606, 0.0], [-4.855, -2.803, 0.0], [0.0, 0.0, 29.557]], "symbols": ["Mo", "S", "Se", "Mo", "S", "Se", "Mo", "S", "Se", "Pt", "Pt", "Pt", "Sn", "Pt", "Pt", "Pt", "Sn", "Pt", "Pt", "Pt", "Sn", "Pt", "Pt", "Pt", "Sn", "Pt", "Pt", "Pt", "Sn"], "positions_A": [[-8.082, -0.002, 21.027], [-8.095, 1.874, 22.556], [-8.037, 1.841, 19.334], [-4.846, -0.0, 20.998], [-4.846, 1.855, 22.557], [-4.846, 1.921, 19.332], [-6.463, 2.803, 21.03], [-6.453, 4.678, 22.557], [-6.51, 4.645, 19.332], [-0.008, -0.18, 16.728], [-2.265, 1.484, 16.726], [-2.578, 4.301, 16.729], [0.004, 2.803, 16.449], [-3.237, 0.0, 14.25], [-0.809, 4.204, 14.25], [-0.809, 1.402, 14.25], [-3.237, 2.803, 14.41], [-1.618, 2.803, 11.936], [-4.046, -1.402, 11.936], [-4.046, 1.402, 11.936], [-1.618, 0.0, 11.89], [0.0, 0.0, 9.598], [-2.428, 1.402, 9.598], [-2.428, -1.402, 9.598], [0.0, 2.803, 9.593], [-3.237, 0.0, 7.312], [-0.809, 4.204, 7.312], [-0.809, 1.402, 7.312], [-3.237, 2.803, 7.0]]}, "structure_after_dft": {"cell_A": [[0.0, 5.606, 0.0], [-4.855, -2.803, 0.0], [0.0, 0.0, 29.557]], "symbols": ["Mo", "S", "Se", "Mo", "S", "Se", "Mo", "S", "Se", "Pt", "Pt", "Pt", "Sn", "Pt", "Pt", "Pt", "Sn", "Pt", "Pt", "Pt", "Sn", "Pt", "Pt", "Pt", "Sn", "Pt", "Pt", "Pt", "Sn"], "positions_A": [[-8.083, 0.002, 21.081], [-8.098, 1.872, 22.604], [-8.032, 1.851, 19.382], [-4.846, 0.002, 21.058], [-4.839, 1.858, 22.604], [-4.855, 1.925, 19.383], [-6.464, 2.805, 21.109], [-6.456, 4.687, 22.604], [-6.507, 4.64, 19.383], [-0.006, -0.14, 16.678], [-2.299, 1.468, 16.677], [-2.546, 4.285, 16.679], [0.001, 2.805, 16.502], [-3.237, 0.0, 14.229], [-0.809, 4.204, 14.229], [-0.809, 1.402, 14.229], [-3.237, 2.803, 14.406], [-1.618, 2.803, 11.925], [-4.046, -1.402, 11.925], [-4.046, 1.402, 11.925], [-1.618, 0.0, 11.882], [0.0, 0.0, 9.598], [-2.428, 1.402, 9.598], [-2.428, -1.402, 9.598], [0.0, 2.803, 9.539], [-3.237, 0.0, 7.291], [-0.809, 4.204, 7.291], [-0.809, 1.402, 7.291], [-3.237, 2.803, 7.006]]}}], "notes_on_the_results": {"notes": ["the sheet is polar, so its ionisation energy and affinity are those of the side that faces the contact; on the free sheet's far side the vacuum level differs from that side's by +0.74 eV, in r²SCAN"]}, "run_times": ["starting structure from the learned potential PET-MAD, 2 runs (25 to 29 atoms): 24 to 25 s each on 16 vCPUs (AMD EPYC).", "r²SCAN+rVV10 relaxation in our DFT code, 2 runs (25 to 29 atoms): 108 to 123 s each on 16 vCPUs (AMD EPYC).", "r²SCAN+rVV10 single point in our DFT code, 2 runs (25 to 29 atoms): 131 to 143 s each on 16 vCPUs (AMD EPYC, Intel Xeon).", "r²SCAN+rVV10 single points on the whole and its two parts in our DFT code, 2 runs (25 to 29 atoms): 48 to 64 s each on 16 vCPUs (AMD EPYC)."]}